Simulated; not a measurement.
{"formula": "GdMoO4F", "space_group": "P2_1/c", "property": "lattice thermal conductivity", "of": {"temperature_K": 300}, "method": {"name": "the phonons' Boltzmann equation with three-phonon, four-phonon and isotope scattering but none by spins, and wave-like tunnelling between branches, on forces from r²SCAN", "program": "The DFT code, phono3py 4.13 and FourPhonon 1.3, with our own scripts for the force constants", "known_error": "In our test of r²SCAN near 300 K on 44 crystals that are bonded in three dimensions, it lay typically 13% above single crystals' measured values and 50% above polycrystals', and one in ten was off by a factor of 2. None of those was a metal or a magnet, or held hydrogen."}, "notes": ["The crystal is taken as perfectly ordered, and any mixing of its elements on one kind of site, as in a solid solution, would usually lower the conductivity, and greatly if their masses differ widely.", "The conductivity is a mean over directions, for the perfect lattice as it is at 0 K, whether or not that survives to this temperature.", "The force constants were fitted to the forces in 70 randomly displaced supercells, with Born charges found by perturbation theory with PBEsol+U, on the crystal as relaxed in that, with a U of 4.38 eV on Mo.", "The forces are those of the antiferromagnetic state that was calculated, at 0 K. Heat that the spins carry is left out, and so is their scattering of phonons. That scattering would lower the lattice's part, above all where the spins are disordered. In our test at 300 K, MnF₂, MnO and MnTe, and NiO and Fe₂O₃ with a U, came out at 0.7 to 1.4 times their measured conductivities, but Cr₂O₃ at 3.4 times.", "The strongest bonds set the cubic forces' share, which says little of a loosely held atom.", "The carriers' medians are weighted by the heat that each mode carries, and that of the free path needn't be the product of the other two. These medians follow whichever modes still carry the heat, so more scattering can raise them.", "Branches are counted from the lowest at each wavevector.", "The phonons' mesh has 189 wavevectors, and a listed mode's share of the heat is that of all its equivalent wavevectors together. The modes nearest Γ also stand for the longer waves that the mesh misses, so their shares, and those of the lowest frequencies, depend on the mesh. The four-phonon rates are sampled at random, so the lifetime and share of a mode that is scattered mostly that way can be far off.", "Tunnelling between branches is in the conductivity, and is left out of the shares of the heat and of the medians.", "The heat capacity and the diffusivity too are the vibrations' alone.", "Wavevectors q are in the reciprocal axes of the conventional cell.", "The remaining notes are on the crystal's structure and ground state.", "In a wide-gap oxide of Ti, V, Nb, Ta, Mo or W, the gap in r²SCAN is typically 0 to 15% below the measured edge of absorption, by our tests.", "r²SCAN can choose the wrong magnetic order, or give one to a crystal that really has none."], "caution": "Some of these results are doubtful; see the notes after them.", "structure": {"cell": {"a": 5.257, "b": 12.41, "c": 6.74, "beta": 112.95}, "sites": [["Gd", "4e", 0.1385, 0.0527, 0.2993], ["Mo", "4e", 0.4223, 0.1428, 0.8701], ["O", "4e", 0.1953, 0.0661, 0.9606], ["O", "4e", 0.2665, 0.6535, 0.4106], ["O", "4e", 0.308, 0.2257, 0.2927], ["O", "4e", 0.4939, 0.0695, 0.6658], ["F", "4e", 0.0459, 0.5991, 0.9616]], "relaxed_in": "r²SCAN", "starting_structure": "a calculated one from the Materials Project"}, "values": {"conductivity_W_per_m_K": 2.1, "conductivity_by_axis_W_per_m_K": {"a": 2.1, "b": 1.8, "c": 2.4}, "principal_conductivities_W_per_m_K": [1.8, 2.0, 2.4], "isotopically_pure_conductivity_W_per_m_K": 2.1, "conductivity_in_100_nm_grains_W_per_m_K": 1.7, "conductivity_by_axis_within_one_100_nm_grain_W_per_m_K": {"a": 1.6, "b": 1.4, "c": 1.9}, "frequency_below_which_heat_is_carried_in_100_nm_grains_cm-1": {"50%": 53, "90%": 410}, "percent_of_heat_by_the_lowest_three_branches_in_100_nm_grains": 51, "lattice_thermal_diffusivity_mm2_per_s": 0.94, "isochoric_heat_capacity_MJ_per_m3_K": 2.22, "heat_carriers": {"median_free_path_nm": 23, "median_speed_km_per_s": 2.4, "median_lifetime_ps": 7.7, "percent_of_heat_capacity_that_carries_half_the_heat": 0.6}, "frequency_below_which_heat_is_carried_cm-1": {"50%": 43, "90%": 288}, "percent_of_heat_by_frequency_cm-1": {"0 to 100": 79, "100 to 200": 9, "200 to 300": 2, "300 to 400": 2, "400 to 500": 1, "500 to 600": 0, "600 to 700": 0, "700 to 800": 3, "over 800": 3}, "percent_of_heat_by_branch": {"1": 21, "2": 24, "3": 15, "4": 8, "5": 8, "6": 1, "7 to 84": 23}, "modes_that_carry_the_most_heat": [{"branch": 3, "at": "q = (0, 0, 1/7)", "equivalent_wavevectors": 2, "frequency_cm-1": 39, "speed_km_per_s": 5.0, "lifetime_ps": 15, "percent_of_heat": 3.8}, {"branch": 3, "at": "q = (1/9, 0, 0)", "equivalent_wavevectors": 2, "frequency_cm-1": 36, "speed_km_per_s": 4.5, "lifetime_ps": 17, "percent_of_heat": 3.6}, {"branch": 1, "at": "q = (0, 1/3, 0)", "equivalent_wavevectors": 2, "frequency_cm-1": 20, "speed_km_per_s": 2.1, "lifetime_ps": 54, "percent_of_heat": 3.6}, {"branch": 5, "at": "q = (0, 1/3, 1/7)", "equivalent_wavevectors": 4, "frequency_cm-1": 53, "speed_km_per_s": 4.0, "lifetime_ps": 7.6, "percent_of_heat": 2.6}, {"branch": 2, "at": "q = (1/9, 1/3, 0)", "equivalent_wavevectors": 4, "frequency_cm-1": 28, "speed_km_per_s": 2.2, "lifetime_ps": 24, "percent_of_heat": 2.6}, {"branch": 2, "at": "q = (1/9, 0, −1/7)", "equivalent_wavevectors": 2, "frequency_cm-1": 23, "speed_km_per_s": 2.7, "lifetime_ps": 32, "percent_of_heat": 2.5}, {"branch": 1, "at": "q = (1/9, 0, −1/7)", "equivalent_wavevectors": 2, "frequency_cm-1": 21, "speed_km_per_s": 2.4, "lifetime_ps": 40, "percent_of_heat": 2.5}, {"branch": 2, "at": "q = (0, 1/3, 0)", "equivalent_wavevectors": 2, "frequency_cm-1": 23, "speed_km_per_s": 2.5, "lifetime_ps": 27, "percent_of_heat": 2.4}], "heat_capacity_weighted_anharmonic_linewidth_percent_of_frequency": 3.4, "cubic_forces_at_classical_thermal_displacements_percent_of_harmonic": 14, "four_phonon_percent_of_heat_carrying_phonons_scattering": 21, "tunnelling_percent_of_conductivity": 17}, "ground_state": {"method": "r²SCAN", "program": "dft", "energy_above_hull_meV_per_atom": 0, "magnetic_order": "antiferromagnetic", "kind_of_order_is_decided_in_this_method": false}, "notes_on_the_results": {"notes": ["The direction of the lowest principal value lies along b.", "The conductivity would be 29% higher without four-phonon scattering, and unchanged in the relaxation-time approximation.", "Our own correction for the longest sound waves, which phono3py's mesh samples poorly, gives 16% of the conductivity.", "The grains' walls are taken to scatter every phonon. The conductivity in grains includes 0.36 W/(m K) of tunnelling, which was calculated again with the walls' scattering added to the modes' widths. The values by axis within one grain include tunnelling.", "Tunnelling isn't calculated again for the mean values without four-phonon scattering and with one isotope of each element, but is held at 0.36 W/(m K).", "By the fitted force constants, the lowest optical mode at Γ is 45 cm⁻¹, moving the atoms mostly along c, with 52% of its kinetic energy on Gd, 27% on Mo and 15% on O; and the lowest mode of the waves that double the cell, at q = (0, 1/2, 0), is 29 cm⁻¹, moving the atoms mostly along c, with 48% of its kinetic energy on Gd, 28% on Mo and 18% on O. Under 40 cm⁻¹ the fit can be off by tens of cm⁻¹, and can hide a weak instability. A mode can be low because its atoms are heavy, so these shares needn't show which atom is held most loosely.", "A separate calculation of its harmonic spectrum, by frozen waves, found no imaginary mode at its own wavevectors.", "The remaining notes are on the crystal's structure and ground state.", "The magnetic order is undecided, since the lowest states are too close to rank with confidence."]}, "run_times": {"this_property": ["Drawing of randomly displaced supercells: 3 s on 4 vCPUs (AMD EPYC).", "r²SCAN single point, 74 runs (spin-polarised): from 19 s (84 atoms, 2 k-points) to 2.1 min (140 atoms, 6 k-points) on 16 vCPUs, summing to 53 min.", "PBEsol+U single point (28 atoms, 24 k-points, spin-polarised): 33 s on 4 vCPUs (AMD EPYC).", "PBEsol+U single point (28 atoms, 96 k-points, spin-polarised): 36 s on 16 vCPUs (AMD EPYC).", "PBEsol+U relaxation (28 atoms, 24 k-points, spin-polarised, 6 steps): 29 s on 16 vCPUs (AMD EPYC).", "PBEsol+U single point with band energies, 2 runs (28 atoms, 96 k-points, spin-polarised): 49 s (bands at 21 k-points) and 75 s (bands at 76 k-points) on 16 vCPUs (AMD EPYC).", "PBEsol+U DFPT permittivity and Born charges with their ground state (28 atoms, 24 k-points, further k-points of its own for the field's response, spin-polarised): 73 s on 16 vCPUs (AMD EPYC).", "phono3py and FourPhonon, phonon Boltzmann transport with three-phonon scattering and randomly sampled four-phonon processes, after a fit of force constants to given forces (28 atoms, 189 three-phonon q-points): 9.4 min on 16 vCPUs (AMD EPYC).", "Together these used 18 vCPU-hours."]}}